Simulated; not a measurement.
{"formula": "Lu2O3", "space_group": "C2/m", "property": "spin–orbit splittings at the band edges", "method": {"name": "r²SCAN with spin–orbit coupling", "program": "dft", "known_error": "In our tests on 11 semiconductors with no atom heavier than tellurium, r²SCAN's split-off energies were typically 5% under the measured ones (in Carrier and Wei, arXiv:cond-mat/0403409), while its gaps are usually too narrow, and its spin splittings have had only one test against measurement (Sakano et al., arXiv:1205.3005)."}, "notes": ["The bands, and so the gap, were made self-consistent with spin–orbit coupling, with no atom moved.", "The crystal has an inversion, which with time reversal keeps every level twofold, so no band's spins are split.", "r²SCAN puts lutetium's filled 4f level too high, so it may form the valence top here or mix into it, where a real crystal's doesn't.", "Coordinates of k are in the reciprocal axes of the conventional cell.", "The remaining notes are on the crystal's structure and ground state.", "The gap in r²SCAN is typically 20 to 30% too narrow, by our tests."], "caution": "The crystal's structure or ground state is in some doubt; see the notes after the results.", "structure": {"cell": {"a": 13.755, "b": 3.387, "c": 8.413, "beta": 100.39}, "sites": [["Lu", "4i", 0.1352, 0, 0.4867], ["Lu", "4i", 0.1914, 0, 0.1374], ["Lu", "4i", 0.4678, 0, 0.1853], ["O", "2a", 0, 0, 0], ["O", "4i", 0.0305, 0, 0.657], ["O", "4i", 0.292, 0, 0.3779], ["O", "4i", 0.3257, 0, 0.0323], ["O", "4i", 0.3727, 0, 0.7194]], "relaxed_in": "r²SCAN", "starting_structure": "a calculated one from the Materials Project"}, "values": {"r²SCAN_gap_without_the_coupling_eV": 4.5, "r²SCAN_gap_with_the_coupling_eV": 4.37, "valence_top_at": "near k = (0.25, 0, 0.08)", "conduction_bottom_at": "zone-boundary point k = (1, 0, 0)", "valence_spin_splitting_meV": 0, "valence_spin_splitting_coefficient_α_eV_Å": 0, "conduction_spin_splitting_meV": 0, "conduction_spin_splitting_coefficient_α_eV_Å": 0}, "measured": ["Measured on Lu2O3 (Ia-3): band gap 5.5 eV.", "Measured on Lu2O3 (cubic, Ia-3): band gap 5.8 eV.", "Measured on Lu2O3 (Ia-3): band gap 5.5 eV (optical edge)."], "ground_state": {"method": "r²SCAN", "program": "dft", "energy_above_hull_meV_per_atom": 43, "magnetic_order": "none"}, "notes_on_the_results": {"notes": ["Without the coupling, neither edge is a threefold level that lies clear of the other bands, so no split-off energy is given.", "The remaining notes are on the crystal's structure and ground state.", "The crystal lies 43 meV per atom above another structure of this formula, a measured one (COD 1537844) in space group Ia-3."]}, "run_times": {"this_property": ["r²SCAN+SOC single point with band energies (15 atoms, 60 k-points, with a search for the band edges over many further k-points): 23 s on 16 vCPUs (AMD EPYC)."]}}